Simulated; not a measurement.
{"formula": "SnNb3S6", "space_group": "P6_3/mcm", "property": "phonon spectrum", "method": {"name": "harmonic phonons by finite displacements in r²SCAN", "program": "The DFT code for the forces and phonopy 4.13 for the interpolation, with our own scripts for the force constants and sums", "known_error": "In our tests on crystals that r²SCAN makes metals without moments, the entropy at 298 K was typically 2% from the measured one and at worst 13% too low (13 crystals), the highest optical frequency at Γ, without any longitudinal shift, typically 4% and at worst 14% (14), and the zone's boundary wasn't tested."}, "notes": ["The force constants are from frozen waves at 4 distinct wavevectors, on a superlattice that is at least 11 Å across. The softest waves were calculated again with more k-points.", "The electrons are smeared by 0.15 eV, which weakens any anomaly that comes from the Fermi surface.", "The sums over the modes are given whether or not the crystal survives to each temperature, and leave out anharmonicity, thermal expansion and the electrons' part.", "The k-points can move a metal's low modes far: in our tests a denser mesh raised one by half in one metal, and made a large imaginary one real in another.", "An instability that the Fermi surface causes between the calculated wavevectors could be missed, as could a weak one to a uniform strain.", "The Debye temperature is that of a Debye spectrum with the same mean frequency, and can lie far from the usual one, which rests on the sound waves.", "The dispersion's lines are in the reciprocal axes of the conventional cell, and run from Γ up to the wave that doubles the primitive cell. A point with * is interpolated, which is least sure for the lowest branches, and can make a real mode imaginary.", "The values leave out spin–orbit coupling."], "values": {"has_imaginary_modes": false, "highest_frequency_cm-1": 400, "optical_frequencies_at_gamma_cm-1": [42, 42, 70, 70, 75, 75, 76, 76, 81, 168, 168, 169, 169, 171, 171, 174, 175, 194, 194, 195, 195, 251, 251, 253, 253, 261, 261, 282, 282, 310, 311, 315, 317, 318, 318, 324, 326, 326, 326, 329, 329, 330, 330, 332, 332, 342, 342, 350, 350, 354, 354, 356, 363, 363, 365, 389, 400], "frequencies_at_zone_boundary_cm-1": {"A": [28, 28, 28, 28, 48, 48, 74, 74, 74, 74, 83, 83, 169, 169, 169, 169, 169, 169, 174, 174, 194, 194, 194, 194, 253, 253, 253, 253, 270, 270, 270, 270, 310, 310, 316, 316, 320, 320, 320, 320, 324, 324, 329, 329, 332, 332, 332, 332, 348, 348, 348, 348, 357, 357, 357, 357, 360, 360, 396, 396], "M": [58, 62, 65, 69, 72, 75, 93, 110, 114, 123, 129, 129, 129, 132, 147, 147, 154, 160, 160, 164, 165, 166, 180, 183, 273, 276, 276, 276, 284, 287, 288, 296, 296, 304, 304, 305, 306, 311, 311, 314, 327, 329, 329, 330, 330, 331, 331, 333, 341, 348, 349, 350, 350, 351, 357, 357, 362, 365, 369, 372], "L": [63, 63, 69, 69, 69, 69, 102, 102, 118, 118, 129, 129, 130, 130, 147, 147, 159, 159, 160, 160, 166, 166, 181, 181, 275, 275, 276, 276, 288, 288, 289, 289, 300, 300, 306, 306, 308, 308, 311, 311, 329, 329, 330, 330, 330, 330, 332, 332, 344, 344, 348, 348, 353, 353, 359, 359, 364, 364, 368, 368]}, "dispersion_cm-1": {"(ζ, 0, 0)": {"ζ = 0": [0, 0, 0, 42, 42, 70, 70, 75, 75, 76, 76, 81, 168, 168, 169, 169, 171, 171, 174, 175, 194, 194, 195, 195, 251, 251, 253, 253, 261, 261, 282, 282, 310, 311, 315, 317, 318, 318, 324, 326, 326, 326, 329, 329, 330, 330, 332, 332, 342, 342, 350, 350, 354, 354, 356, 363, 363, 365, 389, 400], "ζ = 1/4*": [45, 54, 56, 67, 71, 72, 74, 83, 88, 88, 104, 104, 151, 153, 158, 158, 160, 160, 165, 166, 185, 187, 189, 189, 261, 261, 267, 268, 272, 283, 285, 289, 300, 302, 307, 309, 309, 312, 312, 315, 326, 326, 331, 332, 335, 336, 338, 339, 341, 344, 344, 344, 349, 350, 362, 364, 365, 372, 377, 384], "ζ = 1/2": [58, 62, 65, 69, 72, 75, 93, 110, 114, 123, 129, 129, 129, 132, 147, 147, 154, 160, 160, 164, 165, 166, 180, 183, 273, 276, 276, 276, 284, 287, 288, 296, 296, 304, 304, 305, 306, 311, 311, 314, 327, 329, 329, 330, 330, 331, 331, 333, 341, 348, 349, 350, 350, 351, 357, 357, 362, 365, 369, 372]}, "(ζ, ζ, 0)": {"ζ = 0": [0, 0, 0, 42, 42, 70, 70, 75, 75, 76, 76, 81, 168, 168, 169, 169, 171, 171, 174, 175, 194, 194, 195, 195, 251, 251, 253, 253, 261, 261, 282, 282, 310, 311, 315, 317, 318, 318, 324, 326, 326, 326, 329, 329, 330, 330, 332, 332, 342, 342, 350, 350, 354, 354, 356, 363, 363, 365, 389, 400], "ζ = 1/3*": [60, 65, 69, 69, 70, 70, 117, 119, 119, 127, 132, 133, 134, 134, 134, 134, 135, 135, 168, 168, 170, 170, 174, 182, 279, 279, 280, 280, 282, 283, 293, 293, 303, 303, 310, 312, 313, 318, 318, 319, 319, 320, 321, 321, 328, 328, 331, 331, 342, 342, 347, 349, 349, 350, 355, 355, 360, 368, 368, 370], "ζ = 1/2": [58, 62, 65, 69, 72, 75, 93, 110, 114, 123, 129, 129, 129, 132, 147, 147, 154, 160, 160, 164, 165, 166, 180, 183, 273, 276, 276, 276, 284, 287, 288, 296, 296, 304, 304, 305, 306, 311, 311, 314, 327, 329, 329, 330, 330, 331, 331, 333, 341, 348, 349, 350, 350, 351, 357, 357, 362, 365, 369, 372]}, "(0, 0, ζ)": {"ζ = 0": [0, 0, 0, 42, 42, 70, 70, 75, 75, 76, 76, 81, 168, 168, 169, 169, 171, 171, 174, 175, 194, 194, 195, 195, 251, 251, 253, 253, 261, 261, 282, 282, 310, 311, 315, 317, 318, 318, 324, 326, 326, 326, 329, 329, 330, 330, 332, 332, 342, 342, 350, 350, 354, 354, 356, 363, 363, 365, 389, 400], "ζ = 1/4*": [15, 15, 26, 38, 38, 65, 72, 72, 75, 75, 78, 85, 168, 168, 169, 169, 170, 170, 174, 175, 194, 194, 195, 195, 252, 252, 253, 253, 263, 263, 279, 279, 310, 311, 316, 316, 318, 318, 323, 323, 324, 325, 329, 329, 331, 331, 332, 332, 345, 345, 350, 350, 355, 355, 357, 361, 361, 364, 391, 399], "ζ = 1/2": [28, 28, 28, 28, 48, 48, 74, 74, 74, 74, 83, 83, 169, 169, 169, 169, 169, 169, 174, 174, 194, 194, 194, 194, 253, 253, 253, 253, 270, 270, 270, 270, 310, 310, 316, 316, 320, 320, 320, 320, 324, 324, 329, 329, 332, 332, 332, 332, 348, 348, 348, 348, 357, 357, 357, 357, 360, 360, 396, 396]}}, "density_of_states": {"bin_width_cm-1": 20, "percent_of_modes": [0, 0, 2, 9, 3, 3, 4, 8, 6, 4, 0, 0, 1, 7, 8, 11, 14, 11, 8, 1]}, "mean_frequency_cm-1": 243, "mean_frequency_by_element_cm-1": {"Sn": 72, "Nb": 209, "S": 288}, "debye_temperature_of_the_mean_frequency_K": 466, "widest_gap_cm-1": 56, "branch_groups": [{"branches": 24, "range_cm-1": [0, 195], "kinetic_energy_percent": {"Nb": 50, "S": 25, "Sn": 25}}, {"branches": 36, "range_cm-1": [251, 400], "kinetic_energy_percent": {"S": 83, "Nb": 17}}], "zero_point_energy_meV_per_atom": 45.2, "vibrational_free_energy_meV_per_atom": {"50 K": 45, "100 K": 42, "200 K": 29, "298 K": 7, "600 K": -103, "1000 K": -306}, "vibrational_entropy_J_per_K_mol_atoms": {"50 K": 2.3, "100 K": 7.3, "200 K": 17.8, "298 K": 26.0, "600 K": 42.3, "1000 K": 54.7}, "isochoric_heat_capacity_J_per_K_mol_atoms": {"50 K": 4.4, "100 K": 10.9, "200 K": 19.0, "298 K": 21.9, "600 K": 24.1, "1000 K": 24.6}, "isochoric_specific_heat_at_298_K_J_per_g_K": 0.372, "mean_on_site_force_constant_N_per_m": {"Sn": 41, "Nb": 292, "S": 168}, "rms_displacement_along_one_axis_at_298_K_Å": {"Sn": 0.116, "Nb": 0.067, "S": 0.077}, "rms_displacement_along_one_axis_at_0_K_Å": {"Sn": 0.046, "Nb": 0.034, "S": 0.046}, "rms_displacement_by_axis_at_298_K_Å": {"Sn": {"c": 0.122, "perpendicular to c": 0.114}, "Nb": {"c": 0.074, "perpendicular to c": 0.063}, "S": {"c": 0.081, "perpendicular to c": 0.075}}}, "structure": {"cell": {"a": 5.827, "c": 14.479}, "sites": [["Sn", "2b", 0, 0, 0], ["Nb", "2a", 0, 0, 0.25], ["Nb", "4c", "1/3", "2/3", 0.25], ["S", "12k", 0.3347, 0, 0.1428]], "relaxed_in": "r²SCAN", "starting_structure": "a calculated one from the Materials Project"}, "ground_state": {"method": "r²SCAN", "program": "dft", "energy_above_hull_meV_per_atom": 0, "magnetic_order": "none"}, "notes_on_the_results": {"notes": ["The zone's boundary is listed only where a wave doubles the cell. The softest mode there has 51% of its kinetic energy on Nb, 34% on S and 15% on Sn, and moves the atoms mostly perpendicular to c."]}, "run_times": {"this_property": ["r²SCAN single point, 39 runs: from 18 s (20 atoms, 400 k-points) to 4.8 min (40 atoms, 576 k-points) on 16 vCPUs, summing to 93 min.", "phonopy, phonon spectrum and thermal properties from given force constants (20 atoms): 2 s on 4 vCPUs (AMD EPYC).", "phonopy, phonon density of states from given force constants (20 atoms): 2 s on 4 vCPUs (AMD EPYC).", "phonopy, phonon dispersion from given force constants (20 atoms): 2 s on 4 vCPUs (AMD EPYC).", "Together these used 25 vCPU-hours."]}}